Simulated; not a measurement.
{"formula": "Ba2Pt3Sn4Ge", "space_group": "P-4m2", "property": "relaxed structure and formation energy", "method": {"name": "r²SCAN", "program": "our DFT code", "known_error": "On alloys and other crystals with few anions or none in our tests, it missed measured formation enthalpies by 0.05 eV per atom and volumes by 1.5% on average. Its competing phases and elements may have used any of our builds. Put on one zero, their energies agreed within 0.13 meV per atom in nine of ten, but about one magnetic run in fifty ended in another state."}, "notes": ["A learned potential took the relaxation's first steps, and DFT finished it. No distortion of lower symmetry was looked for, except any that an order of spins or orbitals brings, so the crystal may be unstable against one.", "The values with spin–orbit coupling rest on a further run, with no atom moved. All the others leave it out. In our tests on six compounds, our DFT code and VASP differed by 0.01 eV per atom on average in the coupling's effect on the formation energy.", "The hull is built from a list of measured and predicted phases of these elements, in the same method. Most of those were relaxed by a learned potential and then loosely by DFT, which in a few left the potential's cell as it was.", "In our tests the cohesive energies of 22 transition metals missed by 0.4 eV per atom on average, and a compound carries its elements' errors in proportion.", "The states at the Fermi level are averaged over about 0.1 eV.", "A label such as Pt1 counts that element's sites, in the structure's order.", "The formation energy is relative to bcc Ba, fcc Pt, grey Sn and diamond Ge.", "Our list of phases has no other structure of this formula, so none was compared.", "r²SCAN puts grey tin, the reference for Sn, about 0.1 eV per atom too far below white tin, the metal (against the real difference in Mehl et al., arXiv:2010.07168). So a metal's formation energy can be about 0.1 eV too high for each Sn atom, as our fit to measured intermetallics also finds, with a wide scatter. That changes its energy above the hull only where elemental Sn is a competing phase."], "structure": {"cell": {"a": 4.799, "c": 10.747}, "sites": [["Ba", "2g", 0, 0.5, 0.2455], ["Pt", "1a", 0, 0, 0], ["Pt", "2g", 0, 0.5, 0.62], ["Sn", "1c", 0.5, 0.5, 0.5], ["Sn", "1d", 0, 0, 0.5], ["Sn", "2g", 0, 0.5, 0.8699], ["Ge", "1b", 0.5, 0.5, 0]], "relaxed_in": "r²SCAN", "before_relaxation": {"source": "a calculated one from the Alexandria database", "space_group": "P-4m2", "cell": {"a": 4.837, "c": 10.842}, "sites": [["Ba", "2g", 0, 0.5, 0.2454], ["Pt", "1a", 0, 0, 0], ["Pt", "2g", 0, 0.5, 0.6209], ["Sn", "1c", 0.5, 0.5, 0.5], ["Sn", "1d", 0, 0, 0.5], ["Sn", "2g", 0, 0.5, 0.8704], ["Ge", "1b", 0.5, 0.5, 0]]}}, "values": {"formation_energy_eV_per_atom": -0.756, "energy_above_hull_meV_per_atom": 40, "cohesive_energy_eV_per_atom": 4.56, "band_gap_eV": 0.0, "states_at_fermi_level_per_eV_per_atom": 0.43, "unenhanced_sommerfeld_coefficient_mJ_per_K2_per_mol_of_atoms": 1.02, "density_g_per_cm3": 9.44, "volume_Å3_per_atom": 24.75, "magnetic_order": "none", "formation_energy_with_spin_orbit_eV_per_atom": -0.735, "band_gap_with_spin_orbit_eV": 0.0, "states_at_fermi_level_with_spin_orbit_per_eV_per_atom": 0.44, "dimensions_of_bonding": 3, "is_polar": false, "nearest_neighbours_Å": {"Pt–Sn": 2.69, "Sn–Ge": 2.78, "Ba–Pt": 3.57}, "neighbours": {"Ba": "6 Pt (2 at 3.57 and 4 at 3.69 Å), 2 Ge at 3.57 Å and 8 Sn (4 at 3.61 and 4 at 3.64 Å) [1 more Sn at 4.04 Å]", "Pt1": "4 Sn at 2.78 Å, 4 Ge at 3.39 Å and 4 Ba at 3.57 Å", "Pt2": "5 Sn (1 at 2.69 and 4 at 2.72 Å) and 4 Ba at 3.69 Å", "Sn1 and Sn2": "4 Pt at 2.72 Å, 4 Sn at 3.39 Å and 4 Ba at 3.64 Å", "Sn3": "3 Pt (1 at 2.69 and 2 at 2.78 Å), 2 Ge at 2.78 Å and 4 Ba at 3.61 Å [1 more Ba at 4.04 Å]", "Ge": "4 Sn at 2.78 Å, 4 Pt at 3.39 Å and 4 Ba at 3.57 Å"}, "lowest_mixture_of_other_formulas": [{"formula": "BaPtSn3", "space_group": "I4mm", "share_of_atoms": 0.5, "formation_energy_eV_per_atom": -0.734, "structure_is_from": "the Materials Project"}, {"formula": "BaPt2Ge2", "space_group": "C2/c", "share_of_atoms": 0.25, "formation_energy_eV_per_atom": -0.85, "structure_is_from": "OQMD"}, {"formula": "BaPt2Sn2", "space_group": "P2_1/m", "share_of_atoms": 0.25, "formation_energy_eV_per_atom": -0.869, "structure_is_from": "OQMD"}], "energy_above_that_mixture_meV_per_atom": 40}, "notes_on_the_results": {"notes": ["No lower state came from starting with parallel spins."]}, "run_times": {"relaxation_and_ground_state": ["The learned potential PET-MAD, first guess at the structure, which DFT may not use (10 atoms): 7 s on 4 vCPUs (AMD EPYC).", "Our DFT code, r²SCAN single point, 5 runs (10 atoms): from 14 s (128 k-points, light settings) to 31 s (384 k-points) on 4 vCPUs (AMD EPYC), summing to 1.9 min.", "Our DFT code, r²SCAN relaxation (10 atoms, 192 k-points, 3 steps): 11 s on 16 vCPUs (AMD EPYC).", "Our DFT code, r²SCAN single point with band energies (10 atoms, 192 k-points, bands at 101 k-points): 18 s on 16 vCPUs (AMD EPYC).", "Our DFT code, r²SCAN single point with density of states (10 atoms, 72 k-points, 576-point k-mesh for the density of states): 31 s on 4 vCPUs (AMD EPYC).", "Our DFT code, r²SCAN+SOC single point with density of states (10 atoms, 72 k-points, 576-point k-mesh for the density of states): 32 s on 16 vCPUs (AMD EPYC).", "Together these used 26 vCPU-minutes."]}}